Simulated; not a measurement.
{"formula": "PtP2S6", "space_group": "C2", "property": "lattice thermal conductivity", "of": {"temperature_K": 600}, "method": {"name": "the phonons' Boltzmann equation with three-phonon, four-phonon and isotope scattering, and wave-like tunnelling between branches, on forces from r²SCAN+rVV10", "program": "The DFT code, phono3py 4.13 and FourPhonon 1.3, with our own scripts for the force constants", "known_error": "In our test of r²SCAN+rVV10 near 300 K on 14 crystals of layers or chains, and none of molecules, it was typically a factor of 1.4 from the measured value, and mostly too high."}, "notes": ["The crystal is taken as perfectly ordered, and any mixing of its elements on one kind of site, as in a solid solution, would usually lower the conductivity, and greatly if their masses differ widely.", "The conductivity is a mean over directions, for the perfect lattice as it is at 0 K, whether or not that survives to this temperature.", "The force constants were fitted to the forces in 158 randomly displaced supercells, with Born charges found by perturbation theory with r²SCAN.", "Across weak bonds the value is the least sure: in three layered crystals, other random supercells moved it by 11 to 24%, and the ratio of the best direction to the worst by up to 37%.", "The strongest bonds set the cubic forces' share, which says little of a loosely held atom.", "The carriers' medians are weighted by the heat that each mode carries, and that of the free path needn't be the product of the other two. These medians follow whichever modes still carry the heat, so more scattering can raise them.", "The carriers' speed along a direction is only its part that way, and the figures that name no direction are of the mean.", "Branches are counted from the lowest at each wavevector.", "The phonons' mesh has 990 wavevectors, and a listed mode's share of the heat is that of all its equivalent wavevectors together. The modes nearest Γ also stand for the longer waves that the mesh misses, so their shares, and those of the lowest frequencies, depend on the mesh.", "Tunnelling between branches is in the conductivity, and is left out of the shares of the heat and of the medians.", "The grains' walls are taken to scatter every phonon. The values by axis within one grain include tunnelling.", "An element's sites are numbered in the order in which the structure lists them.", "Wavevectors q are in the reciprocal axes of the conventional cell.", "The values leave out spin–orbit coupling.", "The remaining notes are on the crystal's structure and ground state.", "The gap in r²SCAN+rVV10 is typically 20 to 30% too narrow, by our tests."], "structure": {"cell": {"a": 5.784, "b": 10.016, "c": 6.705, "beta": 106.22}, "sites": [["Pt", "2a", 0, 0, 0], ["P", "4c", 0.0548, 0.6667, 0.1679], ["S", "4c", 0.2378, 0.8411, 0.2447], ["S", "4c", 0.2372, 0.1596, 0.2427], ["S", "4c", 0.2398, -0.0002, 0.7568]], "relaxed_in": "r²SCAN+rVV10", "starting_structure": "a calculated one from the Alexandria database"}, "values": {"conductivity_W_per_m_K": 5.2, "conductivity_by_axis_W_per_m_K": {"a": 7.3, "b": 7.1, "c": 1.7}, "principal_conductivities_W_per_m_K": [1.1, 7.1, 7.3], "isotopically_pure_conductivity_W_per_m_K": 5.2, "conductivity_in_100_nm_grains_W_per_m_K": 3.1, "conductivity_by_axis_within_one_100_nm_grain_W_per_m_K": {"a": 4.3, "b": 4.3, "c": 1.0}, "frequency_below_which_heat_is_carried_in_100_nm_grains_cm-1": {"50%": 54, "90%": 97}, "percent_of_heat_by_the_lowest_three_branches_in_100_nm_grains": 91, "lattice_thermal_diffusivity_mm2_per_s": 2.7, "isochoric_heat_capacity_MJ_per_m3_K": 1.9, "heat_carriers": {"median_free_path_nm": 59, "median_speed_km_per_s": 3.1, "median_lifetime_ps": 18, "percent_of_heat_capacity_that_carries_half_the_heat": 0.86}, "heat_carriers_along_the_best_direction": {"median_speed_km_per_s": 2.9, "median_lifetime_ps": 18, "percent_of_heat_capacity_that_carries_half_the_heat": 0.48}, "heat_carriers_along_the_worst_direction": {"median_speed_km_per_s": 1.6, "median_lifetime_ps": 29, "percent_of_heat_capacity_that_carries_half_the_heat": 0.15}, "frequency_below_which_heat_is_carried_cm-1": {"50%": 46, "90%": 83}, "percent_of_heat_by_frequency_cm-1": {"0 to 40": 40, "40 to 60": 27, "60 to 80": 20, "80 to 100": 7, "100 to 120": 2, "over 120": 4}, "percent_of_heat_by_branch": {"1": 21, "2": 28, "3": 45, "4": 2, "5": 1, "6": 0, "7 to 27": 3}, "modes_that_carry_the_most_heat": [{"branch": 3, "at": "q = (1/11, 0, 0)", "equivalent_wavevectors": 2, "frequency_cm-1": 28, "speed_km_per_s": 5.2, "lifetime_ps": 75, "percent_of_heat": 3.0}, {"branch": 3, "at": "q = (1/11, 0, −1/9)", "equivalent_wavevectors": 2, "frequency_cm-1": 29, "speed_km_per_s": 5.0, "lifetime_ps": 67, "percent_of_heat": 2.7}, {"branch": 3, "at": "q = (0, 1/5, 1/9)", "equivalent_wavevectors": 4, "frequency_cm-1": 37, "speed_km_per_s": 5.1, "lifetime_ps": 31, "percent_of_heat": 2.5}, {"branch": 3, "at": "q = (0, 1/5, 0)", "equivalent_wavevectors": 2, "frequency_cm-1": 36, "speed_km_per_s": 5.2, "lifetime_ps": 38, "percent_of_heat": 2.1}, {"branch": 3, "at": "q = (1/11, 1/5, 0)", "equivalent_wavevectors": 4, "frequency_cm-1": 45, "speed_km_per_s": 5.0, "lifetime_ps": 28, "percent_of_heat": 2.1}, {"branch": 3, "at": "q = (1/11, 1/5, −1/9)", "equivalent_wavevectors": 4, "frequency_cm-1": 45, "speed_km_per_s": 4.9, "lifetime_ps": 25, "percent_of_heat": 1.8}, {"branch": 2, "at": "q = (1/11, 1/5, 0)", "equivalent_wavevectors": 4, "frequency_cm-1": 28, "speed_km_per_s": 3.2, "lifetime_ps": 41, "percent_of_heat": 1.3}, {"branch": 3, "at": "q = (1/11, 1/5, 1/9)", "equivalent_wavevectors": 4, "frequency_cm-1": 46, "speed_km_per_s": 4.8, "lifetime_ps": 21, "percent_of_heat": 1.2}], "heat_capacity_weighted_anharmonic_linewidth_percent_of_frequency": 1.6, "cubic_forces_at_classical_thermal_displacements_percent_of_harmonic": 20, "four_phonon_percent_of_heat_carrying_phonons_scattering": 11, "tunnelling_percent_of_conductivity": 2}, "ground_state": {"method": "r²SCAN+rVV10", "program": "dft", "energy_above_hull_meV_per_atom": 8, "magnetic_order": "none"}, "notes_on_the_results": {"notes": ["The direction of the lowest principal value lies 1° from the normal to a and b.", "The conductivity would be 14% higher without four-phonon scattering, and 6% lower in the relaxation-time approximation.", "Our own correction for the longest sound waves, which phono3py's mesh samples poorly, gives 11% of the conductivity.", "By the fitted force constants, the lowest optical mode at Γ is 108 cm⁻¹, with 94% of its kinetic energy on S (44% on S2 and 43% on S3); and the lowest mode of the waves that double the cell, at q = (0, 0, 1/2), is 18 cm⁻¹, moving the atoms mostly along b, with 44% of its kinetic energy on Pt, 43% on S (15% on S3 and 14% on S2) and 13% on P. Under 40 cm⁻¹ the fit can be off by tens of cm⁻¹, and can hide a weak instability. A mode can be low because its atoms are heavy, so these shares needn't show which atom is held most loosely.", "A separate calculation of its harmonic spectrum, by frozen waves, found no imaginary mode at its own wavevectors."]}, "run_times": {"this_property": ["Drawing of randomly displaced supercells: 2 s on 4 vCPUs (AMD EPYC).", "r²SCAN+rVV10 single point, 136 runs: from 5 s (45 atoms, 6 k-points) to 19 s (27 atoms, 18 k-points) on 16 vCPUs (AMD EPYC), summing to 20 min.", "r²SCAN+rVV10 single point, 26 runs (27 atoms): from 10 s (9 k-points) to 16 s (12 k-points) on 4 vCPUs (AMD EPYC), summing to 5.7 min.", "r²SCAN DFPT permittivity and Born charges with their ground state (9 atoms, 108 k-points, further k-points of its own for the field's response): 27 s on 16 vCPUs (AMD EPYC).", "phono3py and FourPhonon, phonon Boltzmann transport with three-phonon scattering and randomly sampled four-phonon processes, after a fit of force constants to given forces (9 atoms, 990 three-phonon q-points): 8.1 min on 16 vCPUs (AMD EPYC).", "Together these used 7.9 vCPU-hours."]}}